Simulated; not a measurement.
{"formula": "MgSiF6", "space_group": "R-3", "property": "spin–orbit splittings at the band edges", "method": {"name": "r²SCAN with spin–orbit coupling", "program": "dft", "known_error": "In our tests on 11 semiconductors with no atom heavier than tellurium, r²SCAN's split-off energies were typically 5% under the measured ones (in Carrier and Wei, arXiv:cond-mat/0403409), while its gaps are usually too narrow, and its spin splittings have had only one test against measurement (Sakano et al., arXiv:1205.3005)."}, "notes": ["The bands, and so the gap, were made self-consistent with spin–orbit coupling, with no atom moved.", "The crystal has an inversion, which with time reversal keeps every level twofold, so no band's spins are split.", "The remaining notes are on the crystal's structure and ground state.", "The gap of a halide in r²SCAN is typically 25 to 35% too narrow, by our tests."], "values": {"r²SCAN_gap_without_the_coupling_eV": 8.95, "r²SCAN_gap_with_the_coupling_eV": 8.94, "valence_top_at": "Γ", "conduction_bottom_at": "Γ", "valence_spin_splitting_meV": 0, "valence_spin_splitting_coefficient_α_eV_Å": 0, "conduction_spin_splitting_meV": 0, "conduction_spin_splitting_coefficient_α_eV_Å": 0}, "structure": {"cell": {"a": 4.945, "c": 12.714}, "sites": [["Mg", "3a", 0, 0, 0], ["Si", "3b", 0, 0, 0.5], ["F", "18f", 0.0287, 0.4235, 0.2434]], "relaxed_in": "r²SCAN", "starting_structure": "a calculated one, made by putting other elements into a structure from the Materials Project or the Crystallography Open Database and relaxing it with the learned potential PET-OMat"}, "ground_state": {"method": "r²SCAN", "program": "dft", "energy_above_hull_meV_per_atom": 0, "magnetic_order": "none"}, "notes_on_the_results": {"notes": ["Without the coupling, neither edge is a threefold level that lies clear of the other bands, so no split-off energy is given."]}, "run_times": {"this_property": ["r²SCAN+SOC single point with band energies (8 atoms, 100 k-points, with a search for the band edges over many further k-points): 4 s on 16 vCPUs (AMD EPYC)."]}}